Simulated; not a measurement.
{"material": "Ru(0001) on ZrSiO₄(101) (zircon structure)", "family": "metal films on oxides and halides", "design": {"metal": "Ru(0001)", "substrate": "ZrSiO4(101)"}, "interface": "Ru(0001) on ZrSiO₄(101) (zircon structure)", "metal_structure": "hcp", "model": "A clean film on a clean face, at 0 K. It is strained to a common cell with at least six of its atoms to a layer, and never to a smaller one or a multiple of that, even where the two lattices match, so it usually meets the face at many different sites. The work of adhesion is the work to part them, or twice the metal's surface energy if that is less. The contact angle follows from it by the Young–Dupré equation.", "method": "r²SCAN+rVV10 with PAW at 450 eV, in the DFT code. The learned potential PET-MAD searched for the face's reconstruction and the film's placing, and DFT relaxed the lowest that it found, with the ceramic's lower half held and the film's outer layers rigid. There is no dipole correction. Each material's crystal and surface energy, and an insulator's band edges, were calculated once beforehand, and aren't among this design's timed runs.", "check_against_measurements": {"summary": "The work of adhesion was compared with published wetting, mostly read at second hand (Harding 1970, Ogino 1973, Li 1992, Gladkikh 2015, and others). Nearly all is of liquid drops, whose works were divided by 0.78, the median ratio of the liquids' measured tensions to the calculated surface energies. On 46 pairs, changes were 0.73 J/m² off, against 0.84 for predicting none, but changes of substrate alone were no better than predicting none, and Fe, Co and Ni on silica came out about 1 J/m² too low. So the least change is supported only for a change of metal. A single contact angle, fitted to all pairs, does better, at 0.60. Pairs that reacted in the laboratory were left out, though some are allowed here, such as Ti on MgO. The angle was not scored, and the height and the barrier are unchecked. Three pairs that were found later, on Y₂O₃ and BaTiO₃, were missed by 0.4 to 0.6 J/m², and leave those figures nearly as they are. Only 16 of the listed crystals were compared, so the rest are unchecked, as are films of Sb, Bi and compounds.", "properties": {"work of adhesion": {"bar": "missed, with an error in a change of 0.73 J/m² where at most 0.45 was allowed, and 73% of signs right where 80% were needed", "least_change_taken_as_resolved": "0.8 J/m²"}}, "failed": {"a work of adhesion's change between two substrates": "an error in a change of 0.68 J/m², against a bar of 0.45 and 0.60 for predicting no change"}}, "work_of_adhesion_J_per_m2": 1.35, "work_to_part_J_per_m2": 1.35, "work_to_part_before_sides_relax_J_per_m2": 1.7, "work_to_part_by_PET_MAD_J_per_m2": 0.92, "given_back_as_sides_relax_J_per_m2": {"film": 0.13, "ceramic": 0.22}, "contact_angle_degrees": 126, "metal_surface_energy_J_per_m2": 3.24, "ceramic_surface_energy_mean_of_both_faces_J_per_m2": 1.92, "first_layer_above_highest_ceramic_atom_angstrom": 2.2, "first_layer_to_nearest_ceramic_atom": {"Ru–Zr": {"least_angstrom": 2.55, "mean_angstrom": 3.19, "film_atoms": 14, "film_atoms_near_the_least": 4, "near_means_within_angstrom": 0.35}, "Ru–O": {"least_angstrom": 2.24, "mean_angstrom": 2.7, "film_atoms": 14, "film_atoms_near_the_least": 7, "near_means_within_angstrom": 0.35}, "Ru–Si": {"least_angstrom": 3.15, "mean_angstrom": 3.73, "film_atoms": 14, "film_atoms_near_the_least": 5, "near_means_within_angstrom": 0.35}}, "in_the_top_angstrom_of_a_cell_of_the_bare_face": "4 O, 1 Zr and 1 Si", "area_angstrom2": 88.3, "film_principal_strains": [0.0362, -0.0323], "angle_as_laid_between_film_shortest_in_plane_bond_and_face_shortest_repeat_degrees": 0.0, "k_mesh": [5, 2, 1], "electron_barrier_with_HSE06_edges_eV": 2.97, "ceramic_HSE06_gap_on_its_mesh_eV": 6.51, "barrier_range_over_the_middle_atoms_eV": 0.97, "barrier_definition": "The bulk's HSE06 conduction edge, lined up on the electrostatic potential at the slab's middle atoms, less the slab's r²SCAN+rVV10 Fermi level. The range is the span of those atoms' line-ups. That span is between single sites of a thin, relaxed slab, and isn't the mean's error. In 173 test designs the innermost atoms alone moved the mean by at most about 0.25 eV.", "bulk_HSE06_and_r2SCAN_edges_seconds_on_16_CPUs": 24, "structure_relaxed_by_PET_MAD": {"cell_angstrom": [[5.548, 0.0, 0.0], [0.709, 15.924, 0.0], [0.0, 0.0, 27.031]], "elements": ["Zr", "Zr", "Zr", "O", "O", "O", "O", "O", "O", "O", "O", "O", "O", "O", "O", "Si", "Si", "Si", "Si", "Si", "Si", "O", "O", "O", "O", "O", "O", "O", "O", "O", "O", "O", "O", "Zr", "Zr", "Zr", "Zr", "Zr", "Zr", "O", "O", "O", "O", "O", "O", "O", "O", "O", "O", "O", "O", "Si", "Si", "Si", "Si", "Si", "Si", "O", "O", "O", "O", "O", "O", "O", "O", "O", "O", "O", "O", "Zr", "Zr", "Zr", "Ru", "Ru", "Ru", "Ru", "Ru", "Ru", "Ru", "Ru", "Ru", "Ru", "Ru", "Ru", "Ru", "Ru", "Ru", "Ru", "Ru", "Ru", "Ru", "Ru", "Ru", "Ru", "Ru", "Ru", "Ru", "Ru", "Ru", "Ru", "Ru", "Ru", "Ru", "Ru", "Ru", "Ru", "Ru", "Ru", "Ru", "Ru", "Ru", "Ru", "Ru", "Ru", "Ru", "Ru", "Ru", "Ru", "Ru", "Ru", "Ru", "Ru", "Ru", "Ru", "Ru", "Ru", "Ru", "Ru"], "positions_angstrom": [[0.808, 1.458, 5.588], [4.743, 6.766, 5.588], [3.13, 12.074, 5.588], [1.8, 3.21, 5.5], [5.735, 8.518, 5.5], [4.122, 13.826, 5.5], [3.356, 5.307, 5.5], [1.743, 10.615, 5.5], [5.678, 15.923, 5.5], [4.733, 2.661, 5.89], [3.12, 7.969, 5.89], [1.507, 13.277, 5.89], [2.374, 0.297, 6.271], [0.762, 5.605, 6.271], [4.696, 10.913, 6.271], [2.102, 4.612, 6.243], [0.489, 9.92, 6.243], [4.424, 15.228, 6.243], [4.793, 2.616, 7.475], [3.18, 7.924, 7.475], [1.567, 13.232, 7.475], [0.576, 1.629, 7.636], [4.51, 6.937, 7.636], [2.898, 12.245, 7.636], [2.226, 4.519, 7.909], [0.613, 9.827, 7.909], [4.548, 15.135, 7.909], [3.516, 2.037, 8.271], [1.903, 7.345, 8.271], [5.838, 12.653, 8.271], [4.976, 4.005, 8.271], [3.363, 9.313, 8.271], [1.75, 14.621, 8.271], [2.096, 0.502, 8.592], [0.483, 5.81, 8.592], [4.418, 11.118, 8.592], [3.213, 3.8, 9.647], [1.585, 9.109, 9.638], [5.494, 14.422, 9.65], [0.313, 0.271, 10.013], [4.281, 5.59, 9.98], [2.662, 10.904, 10.048], [1.81, 2.235, 10.07], [5.725, 7.577, 9.988], [4.09, 12.904, 10.032], [1.46, 5.103, 10.428], [5.422, 10.425, 10.35], [3.751, 15.712, 10.431], [4.762, 2.686, 10.649], [3.095, 7.929, 10.631], [1.439, 13.282, 10.665], [0.487, 1.665, 10.811], [4.444, 6.989, 10.777], [2.788, 12.331, 10.809], [1.724, 4.95, 12.045], [5.528, 10.255, 11.986], [3.85, 15.66, 12.087], [3.071, 4.046, 11.897], [1.283, 9.258, 11.957], [5.177, 14.686, 12.125], [0.469, 1.526, 12.417], [4.565, 6.909, 12.364], [2.87, 12.322, 12.412], [0.625, 4.173, 12.943], [4.23, 9.61, 12.681], [2.579, 15.025, 12.904], [3.299, 1.182, 12.852], [2.01, 6.279, 12.933], [5.762, 11.589, 12.877], [4.504, 2.879, 12.775], [2.85, 8.156, 12.72], [1.165, 13.475, 12.792], [6.513, 13.078, 15.37], [7.886, 15.282, 15.088], [6.701, 8.566, 15.209], [8.017, 10.814, 15.194], [9.34, 13.028, 15.181], [5.079, 15.298, 15.202], [5.734, 1.595, 15.121], [6.786, 3.978, 15.084], [8.108, 6.26, 15.089], [9.526, 8.568, 15.228], [5.343, 10.835, 15.134], [8.471, 1.65, 15.046], [9.606, 4.032, 15.241], [5.342, 6.278, 15.154], [6.631, 11.493, 17.295], [7.97, 13.811, 17.267], [6.796, 6.975, 17.221], [8.094, 9.253, 17.257], [9.424, 11.512, 17.251], [5.08, 13.818, 17.3], [6.472, 16.051, 17.232], [7.033, 2.424, 17.167], [8.212, 4.715, 17.216], [9.554, 6.96, 17.211], [5.331, 9.264, 17.286], [9.184, 16.096, 17.207], [9.797, 2.397, 17.2], [5.529, 4.702, 17.233], [6.541, 13.063, 19.403], [7.831, 15.338, 19.403], [6.735, 8.513, 19.403], [8.025, 10.788, 19.403], [9.315, 13.063, 19.403], [5.057, 15.338, 19.403], [5.638, 1.688, 19.403], [6.928, 3.963, 19.403], [8.218, 6.238, 19.403], [9.508, 8.513, 19.403], [5.251, 10.788, 19.403], [8.412, 1.688, 19.403], [9.702, 3.963, 19.403], [5.445, 6.238, 19.403], [6.606, 11.546, 21.531], [7.896, 13.821, 21.531], [6.799, 6.996, 21.531], [8.089, 9.271, 21.531], [9.379, 11.546, 21.531], [5.122, 13.821, 21.531], [6.412, 16.096, 21.531], [6.993, 2.447, 21.531], [8.283, 4.722, 21.531], [9.573, 6.996, 21.531], [5.316, 9.271, 21.531], [9.186, 16.096, 21.531], [9.767, 2.447, 21.531], [5.509, 4.722, 21.531]]}, "structure_relaxed_by_DFT": {"cell_angstrom": [[5.548, 0.0, 0.0], [0.709, 15.924, 0.0], [0.0, 0.0, 27.031]], "elements": ["Zr", "Zr", "Zr", "O", "O", "O", "O", "O", "O", "O", "O", "O", "O", "O", "O", "Si", "Si", "Si", "Si", "Si", "Si", "O", "O", "O", "O", "O", "O", "O", "O", "O", "O", "O", "O", "Zr", "Zr", "Zr", "Zr", "Zr", "Zr", "O", "O", "O", "O", "O", "O", "O", "O", "O", "O", "O", "O", "Si", "Si", "Si", "Si", "Si", "Si", "O", "O", "O", "O", "O", "O", "O", "O", "O", "O", "O", "O", "Zr", "Zr", "Zr", "Ru", "Ru", "Ru", "Ru", "Ru", "Ru", "Ru", "Ru", "Ru", "Ru", "Ru", "Ru", "Ru", "Ru", "Ru", "Ru", "Ru", "Ru", "Ru", "Ru", "Ru", "Ru", "Ru", "Ru", "Ru", "Ru", "Ru", "Ru", "Ru", "Ru", "Ru", "Ru", "Ru", "Ru", "Ru", "Ru", "Ru", "Ru", "Ru", "Ru", "Ru", "Ru", "Ru", "Ru", "Ru", "Ru", "Ru", "Ru", "Ru", "Ru", "Ru", "Ru", "Ru", "Ru", "Ru", "Ru"], "positions_angstrom": [[0.808, 1.458, 5.588], [4.743, 6.766, 5.588], [3.13, 12.074, 5.588], [1.8, 3.21, 5.5], [5.735, 8.518, 5.5], [4.122, 13.826, 5.5], [3.356, 5.307, 5.5], [1.743, 10.615, 5.5], [5.678, 15.923, 5.5], [4.733, 2.661, 5.89], [3.12, 7.969, 5.89], [1.507, 13.277, 5.89], [2.374, 0.297, 6.271], [0.762, 5.605, 6.271], [4.696, 10.913, 6.271], [2.102, 4.612, 6.243], [0.489, 9.92, 6.243], [4.424, 15.228, 6.243], [4.793, 2.616, 7.475], [3.18, 7.924, 7.475], [1.567, 13.232, 7.475], [0.576, 1.629, 7.636], [4.51, 6.937, 7.636], [2.898, 12.245, 7.636], [2.226, 4.519, 7.909], [0.613, 9.827, 7.909], [4.548, 15.135, 7.909], [3.516, 2.037, 8.271], [1.903, 7.345, 8.271], [5.838, 12.653, 8.271], [4.976, 4.005, 8.271], [3.363, 9.313, 8.271], [1.75, 14.621, 8.271], [2.096, 0.502, 8.592], [0.483, 5.81, 8.592], [4.418, 11.118, 8.592], [3.223, 3.783, 9.646], [1.591, 9.094, 9.641], [5.507, 14.418, 9.657], [0.336, 0.264, 10.038], [4.278, 5.587, 9.966], [2.645, 10.9, 10.017], [1.823, 2.217, 10.081], [5.74, 7.55, 9.995], [4.106, 12.877, 10.026], [1.451, 5.089, 10.378], [5.357, 10.36, 10.35], [3.766, 15.704, 10.378], [4.783, 2.671, 10.636], [3.124, 7.94, 10.617], [1.464, 13.272, 10.619], [0.503, 1.658, 10.848], [4.45, 6.972, 10.786], [2.795, 12.313, 10.796], [1.706, 4.939, 11.991], [5.518, 10.214, 11.983], [3.866, 15.65, 12.03], [3.048, 4.033, 11.845], [1.305, 9.264, 11.907], [5.193, 14.678, 12.053], [0.482, 1.544, 12.468], [4.555, 6.865, 12.373], [2.867, 12.267, 12.4], [0.599, 4.185, 12.885], [4.304, 9.507, 12.802], [2.589, 15.007, 12.815], [3.328, 1.165, 12.789], [1.985, 6.278, 12.853], [5.734, 11.588, 12.794], [4.48, 2.903, 12.767], [2.82, 8.126, 12.716], [1.176, 13.456, 12.758], [6.528, 13.161, 15.282], [7.925, 15.326, 15.02], [6.725, 8.631, 15.121], [8.032, 10.885, 15.119], [9.375, 13.094, 15.122], [5.088, 15.373, 15.127], [5.802, 1.633, 15.004], [6.829, 4.042, 15.041], [8.136, 6.305, 15.033], [9.576, 8.676, 15.092], [5.403, 10.916, 15.053], [8.465, 1.704, 14.995], [9.634, 4.098, 15.15], [5.384, 6.335, 15.044], [6.669, 11.573, 17.201], [7.975, 13.868, 17.182], [6.811, 7.046, 17.13], [8.123, 9.305, 17.14], [9.444, 11.577, 17.16], [5.124, 13.886, 17.204], [6.476, 16.13, 17.129], [7.046, 2.487, 17.076], [8.288, 4.766, 17.156], [9.586, 7.049, 17.087], [5.369, 9.317, 17.198], [9.226, 16.161, 17.143], [9.828, 2.478, 17.093], [5.528, 4.77, 17.149], [6.564, 13.125, 19.275], [7.854, 15.4, 19.275], [6.758, 8.575, 19.275], [8.048, 10.85, 19.275], [9.338, 13.125, 19.275], [5.08, 15.4, 19.275], [5.661, 1.751, 19.275], [6.951, 4.026, 19.275], [8.241, 6.301, 19.275], [9.532, 8.575, 19.275], [5.274, 10.85, 19.275], [8.435, 1.751, 19.275], [9.725, 4.026, 19.275], [5.468, 6.301, 19.275], [6.629, 11.609, 21.403], [7.919, 13.884, 21.403], [6.822, 7.059, 21.403], [8.112, 9.334, 21.403], [9.402, 11.609, 21.403], [5.145, 13.884, 21.403], [6.435, 16.158, 21.403], [7.016, 2.509, 21.403], [8.306, 4.784, 21.403], [9.596, 7.059, 21.403], [5.338, 9.334, 21.403], [9.209, 16.158, 21.403], [9.79, 2.509, 21.403], [5.532, 4.784, 21.403]]}, "run_times": ["search of a film's placings with PET-MAD (128 atoms): 100 s on 16 vCPUs (AMD EPYC).", "r²SCAN+rVV10 relaxation of a slab, 5 runs (56 to 128 atoms): 47 to 471 s each on 16 vCPUs (AMD EPYC).", "r²SCAN+rVV10 levels of a slab (128 atoms): 107 s on 16 vCPUs (AMD EPYC)."]}